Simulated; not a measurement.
{"formula": "CuTaO3", "space_group": "Pnma", "property": "Bader charges", "method": {"name": "r²SCAN, with Bader's analysis of the density", "program": "our DFT code", "known_error": "In our tests on over 100 crystals, our DFT code's and VASP's mean charges of an element differed by 0.01 e in the median, and by about 0.3 e at most, in perchlorates, where our DFT code's match a calculation with all the electrons."}, "notes": ["A Bader charge is not an oxidation state: in a salt it's usually smaller, and in an alloy it also counts how the atoms share the space.", "Our own script averages the atoms' charges, and gives any maximum of the density on a bond between two like atoms of a non-metal or metalloid to those atoms.", "The values leave out spin–orbit coupling.", "The remaining notes are on the crystal's structure and ground state.", "r²SCAN binds monovalent Cu in oxides too weakly against divalent Cu and the metal, by about 0.1 eV for each Cu atom in our test against measurement. So it makes Cu₂O unstable against CuO and Cu, though the real one is stable.", "r²SCAN puts Cu's and Ag's filled d levels too high, so such a compound's gap is typically 0.8 to 1.5 eV too narrow, and can close.", "With spin–orbit coupling a gap in r²SCAN is usually too narrow, so it needn't be nearer the real one than the gap without."], "caution": "The crystal's structure or ground state is in some doubt; see the notes after the results.", "values": {"mean_charges_e": {"Cu": 0.8, "Ta": 3.01, "O": -1.27}, "mean_basin_volumes_Å3": {"Cu": 11.8, "Ta": 9.1, "O": 11.7}}, "structure": {"cell": {"a": 5.602, "b": 7.701, "c": 5.2}, "sites": [["Cu", "4c", 0.07, 0.25, 0.4795], ["Ta", "4a", 0, 0, 0], ["O", "4c", 0.0209, 0.25, 0.1073], ["O", "8d", 0.2028, 0.0545, 0.6965]], "relaxed_in": "r²SCAN", "starting_structure": "a calculated one from the Open Quantum Materials Database"}, "ground_state": {"method": "r²SCAN", "program": "our DFT code", "energy_above_hull_meV_per_atom": 102, "magnetic_order": "none"}, "notes_on_the_results": {"notes": ["The remaining notes are on the crystal's structure and ground state.", "Another structure of this formula, one from the Materials Project in space group C2/m, lies 60 meV per atom below the crystal."]}, "run_times": {"this_property": ["Our DFT code, r²SCAN single point with Bader charges (20 atoms, 180 k-points): 32 s on 4 vCPUs (AMD EPYC)."]}}